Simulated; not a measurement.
{"formula": "Ca2Ir2GaSn3", "space_group": "Cm", "property": "Mössbauer parameters", "of": {"nucleus": "119Sn"}, "method": {"name": "r²SCAN", "program": "dft", "known_error": "In our tests its isomer shifts missed 27 measured ones by 0.12 mm/s on average, and its splittings were typically a quarter off, and too large for tin(II)."}, "notes": ["The parameters are for atoms at rest. Velocities are for the γ ray of 23.87 keV. The splitting has the sign of eQVzz, for the excited level's tabulated quadrupole moment Q of −132 mb (Stone, IAEA, INDC(NDS)-0833, 2021). A site's number counts its element's sites in the structure's order.", "The isomer shift is against CaSnO₃ or SnO₂, from the density at the nucleus by a straight line that is fitted to the measured shifts of 27 sites. How well it ranks similar crystals hasn't been tested.", "Spin–orbit coupling is left out, which can move the gradients at and beside Ir and Sn. In our tests it moved some heavy elements' by next to nothing, and Bi's in Bi₂Se₃ by over half."], "structure": {"cell": {"a": 10.791, "b": 4.298, "c": 7.41, "beta": 90.12}, "sites": [["Ca", "2a", 0, 0, 0], ["Ca", "2a", 0.1358, 0, 0.5248], ["Ir", "2a", 0.2742, 0, 0.9953], ["Ir", "2a", 0.8502, 0, 0.5053], ["Ga", "2a", 0.7256, 0, 0.8061], ["Sn", "2a", 0.4177, 0, 0.2987], ["Sn", "2a", 0.4235, 0, 0.7067], ["Sn", "2a", 0.7066, 0, 0.2015]], "relaxed_in": "r²SCAN", "starting_structure": "a calculated one from the Open Quantum Materials Database"}, "values": {"sites": {"Sn1": {"isomer_shift_mm_per_s": 1.78, "quadrupole_splitting_mm_per_s": -1.19, "Vzz_1e21_V_per_m2": 14.2, "asymmetry": 0.21, "Vzz_axis": "along a"}, "Sn2": {"isomer_shift_mm_per_s": 1.75, "quadrupole_splitting_mm_per_s": -0.82, "Vzz_1e21_V_per_m2": 9.6, "asymmetry": 0.45, "Vzz_axis": "at 64° to its shortest bond (to Ir)"}, "Sn3": {"isomer_shift_mm_per_s": 1.75, "quadrupole_splitting_mm_per_s": -1.22, "Vzz_1e21_V_per_m2": 14.7, "asymmetry": 0.08, "Vzz_axis": "at 62° to its shortest bond (to Ir)"}}, "mean_isomer_shift_mm_per_s": 1.76}, "ground_state": {"method": "r²SCAN", "program": "dft", "energy_above_hull_meV_per_atom": 10, "magnetic_order": "none"}, "notes_on_the_results": {"notes": ["By Löwdin's projections, Sn1's valence shell holds 1.39 s and 2.79 p electrons, of which the p orbital along the axis of Vzz holds 0.84 electrons, and the two across it 0.97 each on average; Sn2's valence shell holds 1.34 s and 2.79 p electrons, of which the p orbital along the axis of Vzz holds 0.89 electrons, and the two across it 0.95 each on average; Sn3's valence shell holds 1.36 s and 2.77 p electrons, of which the p orbital along the axis of Vzz holds 0.83 electrons, and the two across it 0.97 each on average. These counts move charge from anions to cations, so they compare only between sites with like neighbours, and to about 0.03 electron. In our tests an imbalance of under 0.2 electron followed the gradient poorly. In a few test crystals an s electron was worth about +3.6 mm/s of shift, and a p electron −0.4."]}, "run_times": {"this_property": ["r²SCAN single point with electric field gradients, 2 runs (8 atoms): 30 s (1,080 k-points) and 75 s (2,304 k-points) on 16 vCPUs (AMD EPYC).", "r²SCAN single point (8 atoms, 540 k-points): 22 s on 16 vCPUs (AMD EPYC).", "Together these used 34 vCPU-minutes."]}}